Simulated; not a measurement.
{"formula": "Ca2Sc2Si2O", "space_group": "I4/mmm", "property": "lattice thermal conductivity", "of": {"temperature_K": 300}, "method": {"name": "the phonons' Boltzmann equation with three-phonon, four-phonon and isotope scattering but none by electrons, and wave-like tunnelling between branches, on forces from r²SCAN", "program": "The DFT code, phono3py 4.13 and FourPhonon 1.3, with our own scripts for the force constants", "known_error": "In our test of r²SCAN near 300 K on 44 crystals that are bonded in three dimensions, it lay typically 13% above single crystals' measured values and 50% above polycrystals', and one in ten was off by a factor of 2. None of those was a metal or a magnet, or held hydrogen."}, "notes": ["The crystal is taken as perfectly ordered, and any mixing of its elements on one kind of site, as in a solid solution, would usually lower the conductivity, and greatly if their masses differ widely.", "The conductivity is a mean over directions, for the perfect lattice as it is at 0 K, whether or not that survives to this temperature.", "The force constants were fitted to the forces in 98 randomly displaced supercells, without the long-range forces of Born charges, which need a gap.", "In r²SCAN the crystal has no gap, or one of under 0.1 eV. Heat that electrons carry, which is most of a good metal's, is left out, and so is their scattering of phonons. In our test, InAs, InSb and black phosphorus, whose calculated gaps are under 0.1 eV, came within 13% of their measured conductivities. Cu, TiC and θ-TaN came within 15% of the lattice's part in published calculations that have that scattering, but W was 4 times as high. Al was about 2 to 3.5 times as high as published even without it. TiN, HfN, TaC and NbC, which were checked for their high values, were 4 to 9 times as high as published lattice parts.", "The strongest bonds set the cubic forces' share, which says little of a loosely held atom.", "The carriers' medians are weighted by the heat that each mode carries, and that of the free path needn't be the product of the other two. These medians follow whichever modes still carry the heat, so more scattering can raise them.", "The carriers' speed along a direction is only its part that way, and the figures that name no direction are of the mean.", "Branches are counted from the lowest at each wavevector.", "The phonons' mesh has 1,350 wavevectors, and a listed mode's share of the heat is that of all its equivalent wavevectors together. The modes nearest Γ also stand for the longer waves that the mesh misses, so their shares, and those of the lowest frequencies, depend on the mesh.", "Tunnelling between branches is in the conductivity, and is left out of the shares of the heat and of the medians.", "The heat capacity and the diffusivity too are the vibrations' alone.", "The supercells' electrons are smeared by 0.2 eV, which weakens any anomaly that comes from the Fermi surface.", "Wavevectors q are in the reciprocal axes of the conventional cell."], "caution": "The crystal's structure or ground state is in some doubt; see the notes after the results.", "structure": {"cell": {"a": 4.308, "c": 15.423}, "sites": [["Ca", "4e", 0, 0, 0.1716], ["Sc", "4c", 0, 0.5, 0], ["Si", "4e", 0, 0, 0.3762], ["O", "2a", 0, 0, 0]], "relaxed_in": "r²SCAN", "starting_structure": "a guess, made by putting other elements into a known structure and scaling its cell"}, "values": {"conductivity_W_per_m_K": 8.3, "conductivity_by_axis_W_per_m_K": {"a": 10, "b": 10, "c": 4.1}, "isotopically_pure_conductivity_W_per_m_K": 8.4, "conductivity_in_100_nm_grains_W_per_m_K": 5.1, "conductivity_by_axis_within_one_100_nm_grain_W_per_m_K": {"a": 6.6, "b": 6.6, "c": 2.3}, "frequency_below_which_heat_is_carried_in_100_nm_grains_cm-1": {"50%": 104, "90%": 250}, "percent_of_heat_by_the_lowest_three_branches_in_100_nm_grains": 65, "lattice_thermal_diffusivity_mm2_per_s": 4.6, "isochoric_heat_capacity_MJ_per_m3_K": 1.81, "heat_carriers": {"median_free_path_nm": 47, "median_speed_km_per_s": 4.0, "median_lifetime_ps": 9.5, "percent_of_heat_capacity_that_carries_half_the_heat": 0.97}, "heat_carriers_along_the_best_direction": {"median_speed_km_per_s": 3.1, "median_lifetime_ps": 9.1, "percent_of_heat_capacity_that_carries_half_the_heat": 0.81}, "heat_carriers_along_the_worst_direction": {"median_speed_km_per_s": 2.7, "median_lifetime_ps": 18, "percent_of_heat_capacity_that_carries_half_the_heat": 0.19}, "frequency_below_which_heat_is_carried_cm-1": {"50%": 77, "90%": 214}, "percent_of_heat_by_frequency_cm-1": {"0 to 50": 28, "50 to 100": 37, "100 to 150": 16, "150 to 200": 8, "200 to 250": 6, "250 to 300": 3, "over 300": 4}, "percent_of_heat_by_branch": {"1": 24, "2": 27, "3": 26, "4": 2, "5": 2, "6": 0, "7 to 21": 19}, "modes_that_carry_the_most_heat": [{"branch": 3, "at": "q = (1/15, 0, 0)", "equivalent_wavevectors": 4, "frequency_cm-1": 39, "speed_km_per_s": 7.5, "lifetime_ps": 72, "percent_of_heat": 6.6}, {"branch": 3, "at": "q = (1/15, 0, 1/3)", "equivalent_wavevectors": 8, "frequency_cm-1": 58, "speed_km_per_s": 6.2, "lifetime_ps": 23, "percent_of_heat": 3.3}, {"branch": 1, "at": "q = (1/15, 0, 0)", "equivalent_wavevectors": 4, "frequency_cm-1": 21, "speed_km_per_s": 4.0, "lifetime_ps": 110, "percent_of_heat": 2.8}, {"branch": 2, "at": "q = (1/15, 1/15, 0)", "equivalent_wavevectors": 4, "frequency_cm-1": 32, "speed_km_per_s": 4.2, "lifetime_ps": 94, "percent_of_heat": 2.5}, {"branch": 2, "at": "q = (1/15, 0, 1/3)", "equivalent_wavevectors": 8, "frequency_cm-1": 39, "speed_km_per_s": 4.5, "lifetime_ps": 33, "percent_of_heat": 2.4}, {"branch": 2, "at": "q = (1/15, 0, 0)", "equivalent_wavevectors": 4, "frequency_cm-1": 27, "speed_km_per_s": 5.2, "lifetime_ps": 50, "percent_of_heat": 2.2}, {"branch": 1, "at": "q = (1/15, 1/15, 1/3)", "equivalent_wavevectors": 8, "frequency_cm-1": 43, "speed_km_per_s": 4.0, "lifetime_ps": 41, "percent_of_heat": 2.1}, {"branch": 3, "at": "q = (2/15, 1/15, 1/3)", "equivalent_wavevectors": 16, "frequency_cm-1": 97, "speed_km_per_s": 6.6, "lifetime_ps": 9.2, "percent_of_heat": 2.0}], "heat_capacity_weighted_anharmonic_linewidth_percent_of_frequency": 1.3, "cubic_forces_at_classical_thermal_displacements_percent_of_harmonic": 14, "four_phonon_percent_of_heat_carrying_phonons_scattering": 7, "tunnelling_percent_of_conductivity": 2}, "ground_state": {"method": "r²SCAN", "program": "dft", "energy_above_hull_meV_per_atom": 0, "magnetic_order": "none"}, "notes_on_the_results": {"notes": ["The conductivity would be 10% higher without four-phonon scattering, and unchanged in the relaxation-time approximation.", "Our own correction for the longest sound waves, which phono3py's mesh samples poorly, gives 12% of the conductivity.", "The grains' walls are taken to scatter every phonon. The conductivity in grains includes 0.18 W/(m K) of tunnelling, which was calculated again with the walls' scattering added to the modes' widths. The values by axis within one grain include tunnelling.", "By the fitted force constants, the lowest optical mode at Γ is 150 cm⁻¹, moving the atoms mostly perpendicular to c, with 85% of its kinetic energy on Ca and 15% on Si; and the lowest mode of the waves that double the cell, at q = (1/2, 1/2, 0), is 60 cm⁻¹, moving the atoms mostly perpendicular to c, with 100% of its kinetic energy on Sc. A mode can be low because its atoms are heavy, so these shares needn't show which atom is held most loosely.", "A separate calculation of its harmonic spectrum, by frozen waves, found no imaginary mode at its own wavevectors.", "The remaining notes are on the crystal's structure and ground state.", "The ground state's bands, in r²SCAN, touch or overlap only slightly, and that functional can close a real gap."]}, "run_times": {"this_property": ["Drawing of randomly displaced supercells: 1 s on 4 vCPUs (Intel Xeon).", "r²SCAN single point, 102 runs: from 6 s (21 atoms, 36 k-points) to 50 s (35 atoms, 80 k-points) on 16 vCPUs (AMD EPYC), summing to 29 min.", "phono3py and FourPhonon, phonon Boltzmann transport with three-phonon scattering and randomly sampled four-phonon processes, after a fit of force constants to given forces (7 atoms, 1,350 three-phonon q-points): 2.7 min on 16 vCPUs (AMD EPYC).", "Together these used 8.5 vCPU-hours."]}}